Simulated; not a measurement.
{"formula": "BaNi9As5", "space_group": "P6_3/mmc", "property": "plasma frequency and Fermi velocity", "method": {"name": "r²SCAN", "program": "The DFT code and BoltzTraP2 26.3.1", "known_error": "In our tests on 28 metals, its plasma frequencies missed the measured ones by 13% in the median and were mostly too high, most of all in the magnets Fe and FeSn, at 1.7 and 2.6 times the measured."}, "notes": ["BoltzTraP2 interpolated the bands from 4760 irreducible k-points. The sums over the Fermi surface are at 300 K, without spin–orbit coupling. The plasma frequency is Drude's, unscreened. All electrons are taken to have one mean free path λ, which isn't calculated. Correlations that make electrons heavier are left out."], "structure": {"cell": {"a": 6.7, "c": 11.204}, "sites": [["Ba", "2a", 0, 0, 0], ["Ni", "6h", 0.2089, 0.4178, 0.25], ["Ni", "12k", 0.4645, 0.929, 0.6069], ["As", "4f", "1/3", "2/3", 0.0603], ["As", "6h", 0.8272, 0.6544, 0.25]], "relaxed_in": "r²SCAN", "starting_structure": "a calculated one from the Materials Project"}, "values": {"plasma_frequency_eV": 2.23, "rms_fermi_velocity_1e5_m_per_s": 2.11, "resistivity_times_mean_free_path_1e-16_ohm_m2": 22.6, "lowest_plasma_frequency_eV": 1.51, "highest_plasma_frequency_eV": 2.51, "resistivity_times_mean_free_path_along_best_axis_1e-16_ohm_m2": 18.7, "resistivity_times_mean_free_path_along_worst_axis_1e-16_ohm_m2": 38.9}, "ground_state": {"method": "r²SCAN", "program": "dft", "energy_above_hull_meV_per_atom": 0, "magnetic_order": "none"}, "notes_on_the_results": {"notes": ["The plasma frequency is 2.51 eV in the ab plane and 1.51 along c, with a root mean square of 2.23. On their own k-mesh, these sums have 0.62 states per eV and atom at the Fermi level.", "The resistivity times λ is 18.7 × 10⁻¹⁶ Ω m² in the ab plane and 38.9 along c, with a harmonic mean of 22.6."]}, "run_times": {"this_property": ["r²SCAN single point with band energies, 28 runs (30 atoms, 144 k-points): from 23 s (bands at 24 k-points) to 2.5 min (bands at 320 k-points) on 16 vCPUs (AMD EPYC), summing to 49 min.", "BoltzTraP2, band interpolation and Boltzmann transport, 6 runs (30 atoms, 14 bands): from 4 s (24 irreducible k-points) to 52 s (1,764 irreducible k-points) on 4 vCPUs (AMD EPYC), summing to 88 s.", "BoltzTraP2, band interpolation and Boltzmann transport (30 atoms, 14 bands, 4,760 irreducible k-points): 2.4 min on 32 vCPUs (Intel Xeon).", "Together these used 14 vCPU-hours."]}}